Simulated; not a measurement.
{"formula": "SiS2", "space_group": "I2_12_12_1", "property": "effective masses", "method": {"name": "r²SCAN without spin–orbit coupling or phonons, as the bare bands' conductivity masses, averaged over each edge's carriers at 300 K", "program": "The DFT code and BoltzTraP2 26.3.1", "known_error": "In our tests against HSE06 with spin–orbit coupling, r²SCAN's mean masses were 8% off for the electrons of 12 semiconductors and 13% off for the holes of nine, which were mostly too light."}, "notes": ["A carrier's mass is the harmonic mean over directions.", "The distance to the next band is the least at one k-point, among the states within 0.1 eV of the edge.", "Coordinates of k are in the reciprocal axes of the conventional cell.", "The remaining notes are on the crystal's structure and ground state.", "The gap in r²SCAN is typically 20 to 30% too narrow, by our tests."], "caution": "The crystal's structure or ground state is in some doubt; see the notes after the results.", "values": {"electron_mass_mₑ": 0.69, "electron_masses_by_direction_mₑ": {"along c": 0.53, "along b": 0.54, "along a": 1.6}, "electron_density_of_states_mass_mₑ": 1.0, "effective_density_of_conduction_states_at_300_K_per_cm3": 2.7e+19, "conduction_bottom_at": "near k = (0.12, 0, 1)", "distance_to_the_next_conduction_band_eV": 0.2, "hole_mass_mₑ": 2.1, "hole_masses_by_direction_mₑ": {"along a": 0.97, "along c": 2.9, "along b": 12}, "hole_density_of_states_mass_mₑ": 3.9, "effective_density_of_valence_states_at_300_K_per_cm3": 1.9e+20, "valence_top_at": "near k = (0.4, 0, 0.01)", "distance_to_the_next_valence_band_eV": 0.05}, "structure": {"cell": {"a": 5.188, "b": 5.593, "c": 17.843}, "sites": [["Si", "4c", 0, 0.25, 0.0614], ["Si", "4c", 0, 0.25, 0.8122], ["S", "4a", 0.7284, 0, 0.25], ["S", "4b", 0.25, 0.488, 0], ["S", "8d", 0.237, 0.0214, 0.1282]], "relaxed_in": "r²SCAN", "starting_structure": "a calculated one from the Open Quantum Materials Database"}, "ground_state": {"method": "r²SCAN", "program": "dft", "energy_above_hull_meV_per_atom": 62, "magnetic_order": "none"}, "notes_on_the_results": {"notes": ["The remaining notes are on the crystal's structure and ground state.", "The crystal lies 62 meV per atom above another structure of this formula, one built by analogy with a form of GeS₂, in space group P2_1/c, whose strongest bonds, judged by their lengths, form layers.", "Another structure of this formula, a measured one (COD 1010272) in space group Ibam, whose strongest bonds, judged by their lengths, form chains, lies 60 meV per atom below the crystal."]}, "run_times": {"this_property": ["r²SCAN single point with band energies, 2 runs (12 atoms, 36 k-points): 9 s (bands at 2 k-points) and 18 s (bands at 48 k-points) on 4 vCPUs (AMD EPYC).", "r²SCAN single point with band energies, 4 runs (12 atoms, 36 k-points): from 11 s (bands at 254 k-points) to 16 s (bands at 258 k-points) on 16 vCPUs (AMD EPYC), summing to 55 s.", "BoltzTraP2, band interpolation and Boltzmann transport (12 atoms, 5 bands, 520 irreducible k-points): 5 s on 4 vCPUs (AMD EPYC).", "Together these used 17 vCPU-minutes."]}}